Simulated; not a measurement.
{"formula": "Ni2Pt3Ag", "space_group": "P-3m1", "property": "magnetic ground state among collinear orders", "method": {"name": "r²SCAN", "program": "dft", "known_error": "On metals of V to Ni other than oxides and halides in our tests, it told rightly whether a magnet has a net moment or is an antiferromagnet in 82 of 96, made strong magnets' net moments 14% too large on average, and gave moments to 13 of 22 that have no magnetic order. Its competing phases and elements may have used any of our builds. Put on one zero, their energies agreed within 0.13 meV per atom in nine of ten, but about one magnetic run in fifty ended in another state."}, "notes": ["The moments are spins alone, and a site's is that within a sphere whose radius is about 0.4 of its atom's shortest bond.", "A label such as Pt1 counts that element's sites, in the structure's order.", "The values with spin–orbit coupling rest on a further run, with no atom moved and the spins started along c. All the others leave it out.", "Moments that are too large can reverse the polarisation's sign, as they do in iron.", "In our tests r²SCAN made most magnetic metals' net moments too large, a few by over half. A weak moment can be several times too large, and even a large one may not be real."], "caution": "Some of these results are doubtful; see the notes after them.", "structure": {"cell": {"a": 2.745, "c": 13.167}, "sites": [["Ni", "2d", "1/3", "2/3", 0.159], ["Pt", "1a", 0, 0, 0], ["Pt", "2d", "1/3", "2/3", 0.6855], ["Ag", "1b", 0, 0, 0.5]], "relaxed_in": "r²SCAN", "starting_structure": "a calculated one from the Open Quantum Materials Database"}, "values": {"magnetic_order": "ferromagnetic", "kind_of_order_is_decided_in_this_method": true, "net_moment_μB_per_formula_unit": 2.65, "magnetisation_T": 0.36, "site_moments_μB": {"Ni": 1.07, "Pt1": 0.25, "Pt2": 0.22}, "spin_polarisation_at_fermi_level_percent": -41, "with_spin_orbit": {"sizes_of_spin_moments_μB": {"Ni": 1.04, "Pt": 0.18}, "net_spin_moment_μB_per_formula_unit": 2.43}, "without_it_on_the_same_k_points": {"sizes_of_spin_moments_μB": {"Ni": 1.07, "Pt": 0.19}, "net_spin_moment_μB_per_formula_unit": 2.52}, "list_of_orders": [{"order": "parallel spins", "energy_meV_per_magnetic_atom": 0}, {"order": "spins opposed in none of the Ni–Ni pairs at 2.74 Å, none at 4.48 Å and all at 9.12 Å", "energy_meV_per_magnetic_atom": 5.8}, {"order": "spins opposed in 1/3 of the Ni–Ni pairs at 2.74 Å, 1/6 at 4.48 Å and 1/3 at 9.12 Å", "energy_meV_per_magnetic_atom": 65}, {"order": "spins opposed in none of the Ni–Ni pairs at 2.74 Å, all at 4.48 Å and none at 9.12 Å", "energy_meV_per_magnetic_atom": 79}]}, "ground_state": {"method": "r²SCAN", "program": "dft", "energy_above_hull_meV_per_atom": 23}, "notes_on_the_results": {"notes": ["By their coarse meshes of k-points, the list's energies can be several meV off.", "The polarisation is averaged over about 0.1 eV, and is negative since it favours the minority spin.", "This is the lowest state found from 12 collinear starts. The list's distances and energies, per Ni, are from rougher runs with fewer k-points, on the structure relaxed from parallel spins. With the two compared states relaxed and with the full k-points, the best other state lies 6.8 meV per Ni higher. The list leaves out further states, from +85 up."]}}